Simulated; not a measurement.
{"formula": "C22H18CuN10O14S4", "space_group": "P-1", "property": "relaxed structure and formation energy", "method": {"name": "r²SCAN+rVV10", "program": "dft", "known_error": "On molecular and organic crystals with hydrogen in our tests, none with a Hubbard U, it put 14 formation energies 0.1 eV per atom below their measured enthalpies, and made volumes 5% too small, on average. Its competing phases and elements may have used any of our builds. Put on one zero, their energies agreed within 0.13 meV per atom in nine of ten, but about one magnetic run in fifty ended in another state."}, "notes": ["The hull is built from a list of measured and predicted phases of these elements, in the same method. Most of those were relaxed by a learned potential and then loosely by DFT, which in a few left the potential's cell as it was.", "In our tests the cohesive energies of 22 transition metals missed by 0.4 eV per atom on average, and a compound carries its elements' errors in proportion.", "The formation energy leaves out zero-point energy, which matters with so much hydrogen.", "An organic compound can lie far above the hull and still keep, since its bonds change only over high barriers.", "The groups are judged by their atoms' distances, and leave out bonds to metals.", "A label such as C1 counts that element's sites, in the structure's order.", "The formation energy is relative to fcc Cu, graphite, O₂ molecules, N₂ molecules, H₂ molecules and orthorhombic S₈.", "Our list of phases has no other structure of this formula, so none was compared.", "r²SCAN binds monovalent Cu in oxides too weakly against divalent Cu and the metal, by about 0.1 eV for each Cu atom in our test against measurement. So it makes Cu₂O unstable against CuO and Cu, though the real one is stable.", "Without a U, the gap in r²SCAN+rVV10 of a compound with moments on an open d shell can be several times too narrow.", "r²SCAN+rVV10 can choose the wrong magnetic order, or give one to a crystal that really has none."], "caution": "Some of these results are doubtful; see the notes after them.", "structure": {"cell": {"a": 8.105, "b": 9.682, "c": 10.518, "alpha": 110.34, "beta": 100.06, "gamma": 99.56}, "sites": [["Cu", "1a", 0, 0, 0], ["C", "2i", 0.0411, 0.4545, 0.7845], ["C", "2i", 0.0738, 0.2835, 0.9566], ["C", "2i", 0.0779, 0.7496, 0.1544], ["C", "2i", 0.0908, 0.669, 0.2397], ["C", "2i", 0.1093, 0.1784, 0.4189], ["C", "2i", 0.1567, 0.9614, 0.7574], ["C", "2i", 0.1883, 0.4994, 0.8935], ["C", "2i", 0.2042, 0.4142, 0.9734], ["C", "2i", 0.3348, 0.0383, 0.8443], ["C", "2i", 0.4602, 0.2959, 0.501], ["C", "2i", 0.4832, 0.4205, 0.4443], ["O", "2i", 0.0966, 0.2131, 0.0366], ["O", "2i", 0.1076, 0.5013, 0.398], ["O", "2i", 0.1462, 0.6473, 0.7197], ["O", "2i", 0.2466, 0.9091, 0.0821], ["O", "2i", 0.3397, 0.9118, 0.2894], ["O", "2i", 0.4291, 0.602, 0.1404], ["O", "2i", 0.4244, 0.3687, 0.1131], ["N", "2i", 0.0219, 0.9339, 0.8057], ["N", "2i", 0.0255, 0.5396, 0.6957], ["N", "2i", 0.1291, 0.1462, 0.2922], ["N", "2i", 0.231, 0.8651, 0.1776], ["N", "2i", 0.363, 0.4637, 0.0835], ["H", "2i", 0.2063, 0.7009, 0.3225], ["H", "2i", 0.2901, 0.5971, 0.9119], ["H", "2i", 0.3346, 0.0873, 0.9544], ["H", "2i", 0.3929, 0.1277, 0.8134], ["H", "2i", 0.4155, 0.957, 0.8303], ["H", "2i", 0.3704, 0.3981, 0.3596], ["H", "2i", 0.4065, 0.5894, 0.6027], ["H", "2i", 0.4531, 0.1848, 0.4225], ["H", "2i", 0.4346, 0.679, 0.4077], ["S", "2i", 0.1018, 0.8905, 0.5772], ["S", "2i", 0.2712, 0.2731, 0.5715]], "relaxed_in": "r²SCAN+rVV10", "before_relaxation": {"source": "a measured one from the Crystallography Open Database", "space_group": "P-1", "cell": {"a": 8.518, "b": 9.978, "c": 10.444, "alpha": 108.85, "beta": 98.76, "gamma": 103.08}, "sites": [["Cu", "1a", 0, 0, 0], ["C", "2i", 0.0491, 0.4579, 0.7907], ["C", "2i", 0.0693, 0.2799, 0.9523], ["C", "2i", 0.0748, 0.7467, 0.1523], ["C", "2i", 0.0835, 0.6617, 0.2326], ["C", "2i", 0.1177, 0.1769, 0.4202], ["C", "2i", 0.1436, 0.9535, 0.7473], ["C", "2i", 0.1914, 0.4954, 0.8934], ["C", "2i", 0.1996, 0.4071, 0.969], ["C", "2i", 0.3194, 0.026, 0.8273], ["C", "2i", 0.4555, 0.2981, 0.4959], ["C", "2i", 0.4804, 0.4238, 0.4428], ["O", "2i", 0.0887, 0.2069, 0.0306], ["O", "2i", 0.0923, 0.4826, 0.3791], ["O", "2i", 0.1609, 0.6502, 0.7263], ["O", "2i", 0.2456, 0.9131, 0.084], ["O", "2i", 0.3314, 0.905, 0.2859], ["O", "2i", 0.4141, 0.5826, 0.1471], ["O", "2i", 0.4152, 0.3563, 0.0884], ["N", "2i", 0.0166, 0.936, 0.8021], ["N", "2i", 0.0381, 0.5486, 0.7063], ["N", "2i", 0.1349, 0.1397, 0.2938], ["N", "2i", 0.2272, 0.8628, 0.176], ["N", "2i", 0.3528, 0.4508, 0.0765], ["H", "2i", 0.1787, 0.6853, 0.3022], ["H", "2i", 0.2796, 0.5786, 0.9107], ["H", "2i", 0.3235, 0.075, 0.924], ["H", "2i", 0.3713, 0.0973, 0.7915], ["H", "2i", 0.3773, 0.9525, 0.8182], ["H", "2i", 0.3804, 0.4073, 0.3741], ["H", "2i", 0.4294, 0.5775, 0.6037], ["H", "2i", 0.4442, 0.2071, 0.4193], ["H", "2i", 0.4453, 0.6835, 0.4337], ["S", "2i", 0.0864, 0.8783, 0.5689], ["S", "2i", 0.2769, 0.2698, 0.5704]]}}, "values": {"formation_energy_eV_per_atom": -0.1, "energy_above_hull_meV_per_atom": 519, "cohesive_energy_eV_per_atom": 4.68, "band_gap_eV": 1.51, "gap_is_direct": false, "least_direct_gap_eV": 1.52, "density_g_per_cm3": 1.88, "volume_Å3_per_atom": 10.7, "magnetic_order": "ferromagnetic", "kind_of_order_is_decided_in_this_method": false, "net_moment_μB_per_formula_unit": 1.0, "covalent_groups_of_non_metals_per_formula_unit": {"C6H2N3O7": 2, "C10H14N4S4": 1}, "dimensions_of_bonding": 1, "is_polar": false, "nearest_neighbours_Å": {"C–H": 1.08, "O–N": 1.22, "C–O": 1.26, "C–N": 1.3, "C–C": 1.37, "C–S": 1.72, "Cu–O": 1.96}, "neighbours": {"Cu": "4 O (2 at 1.96 and 2 at 2.45 Å) and 2 N at 1.97 Å [CuO₄N₂ octahedron, uneven bonds, angles 75 to 105°]", "C1, C3 and C8": "2 C at 1.37 to 1.44 Å and 1 N at 1.45 Å", "C2": "1 O at 1.26 Å and 2 C at 1.44 Å", "C4 and C7": "1 H at 1.08 Å and 2 C at 1.37 to 1.39 Å (C–C–C 119 to 120°)", "C5": "1 N at 1.30 Å and 2 S at 1.73 and 1.74 Å", "C6": "1 N at 1.31 Å, 1 C at 1.48 Å (N–C–C 125°) and 1 S at 1.72 Å", "C9": "3 H at 1.09 Å and 1 C at 1.48 Å", "C10": "2 H at 1.09 Å (109° apart), 1 C at 1.52 Å and 1 S at 1.83 Å (C–C–S 116°)", "C11": "2 H at 1.09 and 1.10 Å (107° apart) and 2 C at 1.52 Å (C–C–C 114°)", "O1": "1 C at 1.26 Å and 1 Cu at 1.96 Å (C–O–Cu 129°)", "O2, O3, O5, O6 and O7": "1 N at 1.22 to 1.24 Å", "O4": "1 N at 1.24 Å and 1 Cu at 2.45 Å (N–O–Cu 114°)", "N1": "1 C at 1.31 Å, 1 N at 1.36 Å (C–N–N 116°) and 1 Cu at 1.97 Å", "N2, N4 and N5": "2 O at 1.22 to 1.24 Å (124 to 125° apart) and 1 C at 1.45 Å", "N3": "1 C at 1.30 Å and 1 N at 1.36 Å (C–N–N 111°)", "H1, H2, H3, H4, H5, H6, H7, H8 and H9": "1 C at 1.08 to 1.10 Å", "S1 and S2": "2 C at 1.72 to 1.83 Å (88 to 101° apart)"}, "lowest_mixture_of_other_formulas": [{"formula": "C3H3O3N3", "space_group": "C2/c", "share_of_atoms": 0.464, "formation_energy_eV_per_atom": -0.711, "structure_is_from": "the Materials Project"}, {"formula": "NH4HCO3", "space_group": "Pccn", "share_of_atoms": 0.29, "formation_energy_eV_per_atom": -0.965, "structure_is_from": "the Materials Project"}, {"formula": "C", "share_of_atoms": 0.174}, {"formula": "CuS2", "space_group": "Pnnm", "share_of_atoms": 0.043, "formation_energy_eV_per_atom": -0.214, "structure_is_from": "the Materials Project"}, {"formula": "S", "share_of_atoms": 0.029}], "energy_above_that_mixture_meV_per_atom": 519}, "measured": ["Measured at 291 K: a = 8.518 Å, b = 9.978 Å, c = 10.444 Å, α = 108.85°, β = 98.76° and γ = 103.08° (Zeitschrift für Kristallographie - New Crystal Structures 226, 461, 2011; COD 8103251). The relaxed volume is 6.9% smaller. In the measured cell, the relaxed fractional coordinates put every atom but H within 0.25 Å of its measured place, and every H within 0.32 Å. A measured place of H is often rough, above all where it was found with X-rays, which hardly see H and put it too near the atom that it is bonded to."], "notes_on_the_results": {"notes": ["DFT reaches this structure both by itself and after a learned potential has taken the relaxation's first steps. No distortion of lower symmetry was looked for, except any that an order of spins or orbitals brings, so the crystal may be unstable against one.", "Its volume ends 7% smaller than in the measured structure from which it began. The calculation leaves out thermal and zero-point expansion.", "The strongest bonds, judged by their lengths, form chains, and the shortest contact between those is H–H at 1.99 Å. Between atoms other than H it is C–O at 2.91 Å.", "The magnetic order is undecided, since the lowest states are too close to rank with confidence. The spins lie 8.1 Å or more apart and hardly couple, so they would be paramagnetic at all but the lowest temperatures.", "The band gap is indirect, from the zone-boundary point k = (0, 0.5, 0) to the zone-boundary point k = (0.5, 0, −0.5). Both edges of the gap belong to the minority spin. The least direct gap within one spin lies at a point near k = (0.03, 0.44, −0.22). Here k is in the reciprocal axes of the conventional cell."]}, "run_times": {"relaxation_and_ground_state": ["The learned potential PET-MAD, first guess at the structure, which DFT may not use (69 atoms): 54 s on 4 vCPUs (AMD EPYC).", "r²SCAN+rVV10 single point, 16 runs: from 9 s (69 atoms, 12 k-points, light settings) to 23 s (138 atoms, 6 k-points, spin-polarised, light settings) on 16 vCPUs (AMD EPYC), summing to 4.8 min.", "r²SCAN+rVV10 relaxation, 7 runs (spin-polarised): from 21 s (69 atoms, 12 k-points, 2 steps) to 94 s (138 atoms, 36 k-points, 2 steps) on 16 vCPUs (AMD EPYC), summing to 7.3 min.", "r²SCAN+rVV10 single point with band energies, 2 runs (69 atoms, 72 k-points, spin-polarised): 1.9 min (bands at 45 k-points) and 2.2 min (bands at 71 k-points) on 16 vCPUs (AMD EPYC).", "Together these used 4.4 vCPU-hours."]}}